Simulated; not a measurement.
{"formula": "CsLiInBr3", "space_group": "P2_1/m", "property": "orbital make-up of the electronic states", "method": {"name": "r²SCAN+rVV10, with Löwdin's projections of the states", "program": "our DFT code", "known_error": "In our tests on 61 crystals, our DFT code and VASP agreed within 0.05 eV on a centre and 1 point on a share nine times in ten, but another choice of orbitals often changes a share by 10 to 60% of itself, and typically moves a centre by 0.1 eV, or by 0.3 for an early metal's d and 0.7 for a metal's p."}, "notes": ["Our DFT code projects the states on free atoms' orbitals, made orthogonal by Löwdin's method, and our own script averages over energy, so counts and shares are approximate.", "A shell's centre is the mean energy of the middle 80% of its filled states, over all its element's atoms, and its marks are the means around their 10% and 90% points. Its count includes its share of the bonds, so a formally empty shell has one too.", "Energies are from the valence-band top, and states are counted down to −17 eV. A shell may have gaps between its marks, so its centre is a mean and needn't be a level. Weight in a distant band can pull a mark far out, and the centre too.", "The shares of the highest filled and the lowest empty state are means over any states that are degenerate with them. Those within 0.3 eV can differ, since a flatter band nearby can outweigh that state.", "The rest of the states lies in shells that aren't named, such as most elements' outer s, or in no orbital, as between the atoms. Most metals' empty p shells aren't projected on, so their neighbours' counts and shares take in part of that weight.", "The empty d shell of Cs isn't projected on, so the other atoms' shares take in part of that weight.", "These states are calculated without spin–orbit coupling, which would split Br 4p, Cs 5p and In 5p.", "The remaining notes are on the crystal's structure and ground state.", "The gap of a halide in r²SCAN+rVV10 is typically 25 to 35% too narrow, by our tests."], "values": {"filled_shells": {"Cs 5p": {"electrons_per_atom": 6.0, "centre_eV": -7.84, "lower_mark_eV": -8.0, "upper_mark_eV": -7.7}, "In 5s": {"electrons_per_atom": 1.9, "centre_eV": -2.23, "lower_mark_eV": -4.2, "upper_mark_eV": -0.1}, "In 5p": {"electrons_per_atom": 0.9, "centre_eV": null, "lower_mark_eV": null, "upper_mark_eV": -0.7}, "Br 4p": {"electrons_per_atom": 5.6, "centre_eV": -2.28, "lower_mark_eV": -3.4, "upper_mark_eV": -1.4}}, "shares_within_0.3_eV_of_the_valence_band_top_percent": {"Br 4p": 46, "In 5s": 45, "In 5p": 7, "the rest": 2}, "shares_within_0.3_eV_of_the_conduction_band_bottom_percent": {"In 5p": 72, "Br 4p": 6, "In 5s": 2, "the rest": 21}, "shares_of_the_highest_filled_state_percent": {"Br 4p": 48, "In 5s": 42, "In 5p": 8, "the rest": 2}, "shares_of_the_lowest_empty_state_percent": {"In 5p": 68, "Br 4p": 5, "In 5s": 2, "the rest": 26}}, "structure": {"cell": {"a": 10.134, "b": 4.439, "c": 10.238, "beta": 96.77}, "sites": [["Cs", "2e", 0.1937, 0.25, 0.1484], ["Li", "2e", 0.5931, 0.25, 0.0961], ["In", "2e", 0.1814, 0.25, 0.6222], ["Br", "2e", 0.5156, 0.25, 0.8475], ["Br", "2e", 0.8389, 0.25, 0.1349], ["Br", "2e", 0.8898, 0.25, 0.6054]], "relaxed_in": "r²SCAN+rVV10", "starting_structure": "a calculated one from the Alexandria database"}, "ground_state": {"method": "r²SCAN+rVV10", "program": "our DFT code", "energy_above_hull_meV_per_atom": 69, "magnetic_order": "none"}, "notes_on_the_results": {"notes": ["Part of In 5p lies far down, among the s bands, which pull its lower mark down to −14.4 eV, and can pull its centre too, which comes out at −3.79 eV, so neither is given as a value.", "The highest energy at which Cs 5p holds most of the states is −7.63 eV, and the next band begins 3.25 eV above that."]}, "run_times": {"this_property": ["Our DFT code, r²SCAN+rVV10 single point with density of states (12 atoms, 54 k-points, 468-point k-mesh for the density of states): 39 s on 16 vCPUs (Intel Xeon)."]}}